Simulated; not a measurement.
{"formula": "CuF2", "space_group": "Pbca", "property": "magnetic ground state among collinear orders", "method": {"name": "r²SCAN", "program": "dft", "known_error": "On insulators without a U in our tests, it told rightly whether a magnet has a net moment or is an antiferromagnet in 124 of 135, missed measured ordered moments by 0.4 μB on average, and gave an order to 9 of 22 that really have none. Its competing phases and elements may have used any of our builds. Put on one zero, their energies agreed within 0.13 meV per atom in nine of ten, but about one magnetic run in fifty ended in another state."}, "notes": ["The moments are spins alone, and a site's is that within a sphere whose radius is about 0.4 of its atom's shortest bond."], "caution": "Some of these results are doubtful; see the notes after them.", "values": {"magnetic_order": "antiferromagnetic", "kind_of_order_is_decided_in_this_method": true, "net_moment_μB_per_formula_unit": 0.0, "site_moments_μB": {"Cu": [0.74, -0.74]}, "list_of_orders_from_another_structure_or_filling": [{"order": "parallel spins", "energy_meV_per_magnetic_atom": 0}, {"order": "spins opposed in 1/4 of the Cu–Cu pairs at 3.51 Å and half at 4.96 Å", "energy_meV_per_magnetic_atom": 32}, {"order": "spins opposed in 1/3 of the Cu–Cu pairs at 3.51 Å and 1/3 at 4.96 Å", "energy_meV_per_magnetic_atom": 39}, {"order": "spins opposed in half of the Cu–Cu pairs at 3.51 Å and 2/3 at 4.96 Å", "energy_meV_per_magnetic_atom": 64}, {"order": "the ground state's order (spins opposed in 2/3 of the Cu–Cu pairs at 3.51 Å and none at 4.96 Å)", "energy_meV_per_magnetic_atom": 69}]}, "structure": {"cell": {"a": 4.673, "b": 5.073, "c": 5.552}, "sites": [["Cu", "4a", 0, 0, 0], ["F", "8c", 0.1768, 0.1886, 0.381]], "relaxed_in": "r²SCAN", "starting_structure": "a calculated one from the Open Quantum Materials Database"}, "ground_state": {"method": "r²SCAN", "program": "dft", "energy_above_hull_meV_per_atom": 13}, "notes_on_the_results": {"notes": ["By their coarse meshes of k-points, the list's energies can be several meV off.", "The runs in the list of orders had another structure, spin state or filling of the orbitals than the ground state, so their energies don't measure the coupling of its spins.", "The crystal's relaxation began in space group Pa-3 with 12 atoms in the primitive cell, and didn't keep that symmetry.", "The crystal lies 13 meV per atom above another structure of this formula, a measured one (COD 1533167) in space group P2_1/c.", "Spins are opposed in all of the Cu–Cu pairs at 3.45 Å and in all at 3.63 Å. The spins form alternating (100) layers, 2.3 Å apart.", "This is the lowest state found from eight collinear starts. The list's distances and energies, per Cu, are from rougher runs with fewer k-points, on the structure to which parallel spins first relaxed. With the two compared states relaxed and with the full k-points, this state lies 23 meV per Cu below parallel spins. The list leaves out further states, from +74 up. In the list, the states at 0, +32, +39 and +64 are metals.", "This order ends lower than in the list, after a relaxation that strains the crystal by up to 11.2% and shifts atoms by up to 0.26 Å.", "Parallel spins gain 222 meV per Cu by a distortion that changes the crystal's symmetry, to which an opposed order led, and the comparison allows for that.", "Without a U, the gap in r²SCAN of a compound with moments on an open d shell can be several times too narrow."]}}